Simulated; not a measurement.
{"formula": "Y3Sc2Zn3", "space_group": "Immm", "property": "plasma frequency and Fermi velocity", "method": {"name": "r²SCAN", "program": "The DFT code and BoltzTraP2 26.3.1", "known_error": "In our tests on 28 metals, its plasma frequencies missed the measured ones by 13% in the median and were mostly too high, most of all in the magnets Fe and FeSn, at 1.7 and 2.6 times the measured."}, "notes": ["BoltzTraP2 interpolated the bands from 1449 irreducible k-points. The sums over the Fermi surface are at 300 K, without spin–orbit coupling. The plasma frequency is Drude's, unscreened. All electrons are taken to have one mean free path λ, which isn't calculated. Correlations that make electrons heavier are left out."], "structure": {"cell": {"a": 3.515, "b": 5.059, "c": 20.888}, "sites": [["Y", "2a", 0, 0, 0], ["Y", "4j", 0.5, 0, 0.3786], ["Sc", "4i", 0, 0, 0.2307], ["Zn", "2c", 0.5, 0.5, 0], ["Zn", "4j", 0.5, 0, 0.1233]], "relaxed_in": "r²SCAN", "starting_structure": "a calculated one from the Alexandria database"}, "values": {"plasma_frequency_eV": 2.84, "rms_fermi_velocity_1e5_m_per_s": 2.42, "resistivity_times_mean_free_path_1e-16_ohm_m2": 16.8, "lowest_plasma_frequency_eV": 2.23, "highest_plasma_frequency_eV": 3.35, "resistivity_times_mean_free_path_along_best_axis_1e-16_ohm_m2": 14.1, "resistivity_times_mean_free_path_along_worst_axis_1e-16_ohm_m2": 21.2}, "ground_state": {"method": "r²SCAN", "program": "dft", "energy_above_hull_meV_per_atom": 29, "magnetic_order": "none"}, "notes_on_the_results": {"notes": ["The plasma frequency is 3.35 eV along a, 2.84 along b and 2.23 along c, with a root mean square of 2.84. On their own k-mesh, these sums have 1.23 states per eV and atom at the Fermi level.", "The resistivity times λ is 14.1 × 10⁻¹⁶ Ω m² along a, 16.6 along b and 21.2 along c, with a harmonic mean of 16.8."]}, "run_times": {"this_property": ["r²SCAN single point with band energies (8 atoms, 336 k-points, bands at 80 k-points): 32 s on 4 vCPUs (AMD EPYC).", "r²SCAN single point with band energies, 6 runs (8 atoms, 336 k-points): from 11 s (bands at 229 k-points) to 27 s (bands at 1,449 k-points) on 16 vCPUs (AMD EPYC), summing to 1.7 min.", "BoltzTraP2, band interpolation and Boltzmann transport, 4 runs (8 atoms, 6 bands): from 5 s (80 irreducible k-points) to 17 s (1,449 irreducible k-points) on 4 vCPUs (AMD EPYC), summing to 33 s.", "Together these used 32 vCPU-minutes."]}}